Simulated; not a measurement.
{"formula": "La3Cu3Sb4", "space_group": "I-43d", "property": "point defect", "of": {"defect": "La vacancy"}, "method": {"name": "r²SCAN supercell at one k-point, searched from several starting structures in PBEsol, corrected for its size, and set against HSE06's band edges", "program": "VASP 6.6.1, with our DFT code for the band edges and the permittivity, and pydefect 0.10.1 for the correction"}, "notes": ["Charges from +1 to −3 were calculated, in a supercell of 60 atoms whose images lie 9.9 Å apart. There, at one mean-value k-point, away from Γ, VASP relaxed 25 defect structures with PBEsol, and then, with r²SCAN, the best at each charge that the defect held. A relaxation stops, often at its first step in the second functional, once it is predicted to gain under 4 meV more in the first or 8 meV in the second, and that gain is counted. One that runs out of steps may have up to 50 meV left. The size correction (after Kumagai and Oba) uses a static permittivity of 25, from our DFT code's perturbation theory with r²SCAN. That functional gives this crystal a direct gap of only 0.43 eV, so the permittivity is a rough one, from a coarse k-mesh that avoids the points of high symmetry."], "caution": "Some of these results are doubtful; see the notes after them.", "values": {"host_band_gap_eV": 0.54, "stable_charges": [0, -1, -2, -3], "transition_levels": [{"charges": "0/-1", "above_valence_band_eV": 0.05, "below_conduction_band_eV": 0.48, "kind": "probably a shallow acceptor"}, {"charges": "-1/-2", "above_valence_band_eV": 0.17, "below_conduction_band_eV": 0.37}, {"charges": "-2/-3", "above_valence_band_eV": 0.24, "below_conduction_band_eV": 0.29}], "formation_energy_with_fermi_level_at_valence_band_top_eV": {"0": 2.72, "-1": 2.77, "-2": 2.93, "-3": 3.17}, "formation_energy_with_fermi_level_in_mid_gap_eV": 2.37, "growth_for_these_energies": {"favours_the_defect": "most", "chemical_potentials_from_elements_at_0_K_eV": {"La": -2.85}, "in_equilibrium_with": ["elemental Cu", "solid LaCuSb₂ from the Materials Project"]}, "opposite_growth": {"chemical_potentials_from_elements_at_0_K_eV": {"La": -2.75}, "in_equilibrium_with": ["elemental Cu", "solid LaSb from the Materials Project"], "adds_to_formation_energy_eV": 0.1}, "unpaired_electrons": {"0": 1, "-1": 0, "-2": 1, "-3": 0}}, "structure": {"cell": {"a": 9.888}, "sites": [["La", "12a", 0.375, 0, 0.25], ["Cu", "12b", 0.875, 0, 0.25], ["Sb", "16c", 0.0779, 0.0779, 0.0779]], "relaxed_in": "r²SCAN", "starting_structure": "a calculated one from the Materials Project"}, "ground_state": {"method": "r²SCAN", "program": "our DFT code", "energy_above_hull_meV_per_atom": 0, "magnetic_order": "none"}, "notes_on_the_results": {"notes": ["Aligned by the mean electrostatic potential, HSE06's valence-band top lies 0.15 eV below r²SCAN's, and its conduction-band bottom 0.02 eV below r²SCAN's, whose gap is 0.41 eV with the supercell's settings. These values leave out spin–orbit coupling, which narrows the ground state's gap by 0.10 eV. Unless it is said below, a deep level stays put while those edges move, so its depth changes by that edge's shift.", "At a charge of 0, −1 and −2 the hole has a wide orbital made of the band's own states, so that hole's energy is counted from the valence-band top, and moves with it from r²SCAN to HSE06.", "At a charge of −3, its 4 nearest Cu (at first 3.03 Å away) move about 0.15 Å inwards, and its 8 nearest Sb (at first 3.36 to 3.48 Å away) move by under 0.05 Å on average. At a charge of −2, with one unpaired electron and 35% of the atoms' spin on eight Sb, its 4 nearest Cu (at first 3.03 Å away) move about 0.15 Å inwards, and its 8 nearest Sb (at first 3.36 to 3.48 Å away) move by under 0.05 Å on average. At a charge of −1, its 4 nearest Cu (at first 3.03 Å away) move about 0.15 Å inwards, and its 8 nearest Sb (at first 3.36 to 3.48 Å away) move by up to 0.1 Å outwards and 0.2 Å inwards. At a charge of 0, with one unpaired electron and 34% of the atoms' spin on eight Sb, its 4 nearest Cu (at first 3.03 Å away) move about 0.15 Å inwards, and its 8 nearest Sb (at first 3.36 to 3.48 Å away) move by up to 0.1 Å outwards and 0.2 Å inwards.", "The following capture's numbers are only for information, and aren't settled, since a carrier has a wide orbital, which so small a cell confines. At a charge of −2 the defect can capture an electron from the conduction-band bottom, which frees 0.29 eV. The atoms then move, by 1.3 amu^½ Å in mass-weighted distance, and give 0.05 eV to phonons, so the emission peaks at 0.25 eV. They relax too little within the cell for the phonons' energy to be told from noise, but by a classical estimate the band is 0.12 eV wide at half its height at 300 K. As it came, that energy is 13 meV, for a Huang–Rhys factor of 3.6, which is only for information. The two states' parabolas cross 0.33 eV up, which is the classical barrier to capture without light. Any error in HSE06's gap passes into these energies.", "At a charge of −1 or above, the vacancy's holes can bond the anions around it in many ways. So further starting structures brought those anions together, or moved one towards the empty site. The most promising new structures, if any, were also relaxed in r²SCAN, and count where it finds them clearly lower. A still lower one isn't ruled out. Much of the conduction-band bottom lies on La, whose 4f levels r²SCAN misplaces, so the defect's levels are less sure than usual. That near the conduction-band bottom, and at so high a charge, (−2/−3) may not lie in the gap at all, given the error of the correction for the cell's size.", "With the Fermi level at the valence-band top, the formation energy is 2.73 eV at a charge of +1. By these runs that charge is never stable, and in a larger cell the defect may not keep it.", "The level (0/−1) is probably shallow, since nearly all of its depth is the correction for the cell's size. The charges −1 and −2 are stable by 0.06 eV at most, which is within this method's error, so they may not all be stable.", "The remaining notes are on the crystal's structure and ground state.", "The ground state's band edges weren't searched for again with spin–orbit coupling, so its gap with that may be too wide.", "In r²SCAN, a gap as narrow as this crystal's is often half the real one, or less."], "on_the_method": {"known_error": "This sort of defect wasn't checked systematically, but donors' levels deeper than 0.1 eV were 0.4 eV from measured ones on average, and anion vacancies' 0.6 eV; formation energies were 0.5 eV off for Schottky and Frenkel pairs, nearly all in halides, and a like calculation of neutral oxygen vacancies was 0.8 eV off."}}, "run_times": {"this_property": ["Our DFT code, r²SCAN single point (20 atoms, 3×3×3 k-mesh): 12 s on 4 vCPUs (Intel Xeon 6975P-C).", "Our DFT code, HSE06 single point with band energies (20 atoms, 32 k-points, bands at 1 k-point): 5.2 min on 16 vCPUs (Intel Xeon).", "Our DFT code, r²SCAN single point with band energies (20 atoms, 4×4×4 k-mesh, bands at 4 k-points): 39 s on 4 vCPUs (Intel Xeon).", "Our DFT code, r²SCAN DFPT permittivity and Born charges with their ground state (20 atoms, 3×3×3 k-mesh): 15 min on 16 vCPUs (Intel Xeon).", "Our DFT code, r²SCAN DFPT Γ-point phonons with their ground state (20 atoms, 3×3×3 k-mesh): 24 min on 16 vCPUs (AMD EPYC).", "pydefect, finite-size charge corrections, 30 runs: 2 to 4 s each on 4 vCPUs, summing to 74 s.", "Its runs, timed or not, include those on the perfect crystal, and any on an element, but not those behind its hull of competing phases."]}}